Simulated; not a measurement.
{"formula": "Sc2Ti2N3", "space_group": "C2/m", "property": "electric field gradients and quadrupole couplings", "method": {"name": "r²SCAN", "program": "dft", "known_error": "In our tests on 74 crystals, 83 quadrupole couplings of various elements lay typically 10% from the measured ones, and within 25% four times in five, though small ones can be far off."}, "notes": ["The gradients are for atoms at rest. Vzz is the tensor's principal value of largest size. A coupling is the size of eQVzz/h, for the isotope's tabulated quadrupole moment Q (Stone, IAEA, INDC(NDS)-0833, 2021). A site's number counts its element's sites in the structure's order."], "caution": "Some of these results are doubtful; see the notes after them.", "structure": {"cell": {"a": 10.532, "b": 3.128, "c": 5.279, "beta": 105.12}, "sites": [["Sc", "4i", 0.3814, 0, 0.143], ["Ti", "4i", 0.1427, 0, 0.3505], ["N", "2a", 0, 0, 0], ["N", "4i", 0.2488, 0, 0.7427]], "relaxed_in": "r²SCAN", "starting_structure": "a calculated one from the Alexandria database"}, "values": {"sites": {"Sc": {"Vzz_1e21_V_per_m2": 0.88, "asymmetry": 0.21, "Vzz_axis": "towards a neighbouring N", "isotope": "45Sc", "quadrupole_coupling_size_MHz": 4.68, "highest_NQR_line_MHz": 0.998}, "Ti": {"Vzz_1e21_V_per_m2": -4.48, "asymmetry": 0.43, "isotope": "49Ti", "quadrupole_coupling_size_MHz": 26.7, "highest_NQR_line_MHz": 5.62}, "N1": {"Vzz_1e21_V_per_m2": -1.25, "asymmetry": 0.41, "isotope": "14N", "quadrupole_coupling_size_MHz": 0.616, "highest_NQR_line_MHz": 0.524}, "N2": {"Vzz_1e21_V_per_m2": -0.69, "asymmetry": 0.31, "isotope": "14N", "quadrupole_coupling_size_MHz": 0.342, "highest_NQR_line_MHz": 0.283}}}, "ground_state": {"method": "r²SCAN", "program": "dft", "energy_above_hull_meV_per_atom": 41, "magnetic_order": "none"}, "notes_on_the_results": {"notes": ["At Ti, N1 and N2, a coarser mesh of k-points may change the gradient by up to a quarter, or by 0.04 × 10²¹ V/m² where it is small."]}, "run_times": {"this_property": ["r²SCAN single point with electric field gradients, 2 runs (7 atoms): 11 s (2,304 k-points) and 18 s (5,120 k-points) on 16 vCPUs (AMD EPYC)."]}}